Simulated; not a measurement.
{"formula": "Tl5S2Br", "space_group": "I4/mcm", "property": "electric field gradients and quadrupole couplings", "method": {"name": "r²SCAN+rVV10", "program": "dft", "known_error": "In our tests on 74 crystals, 83 quadrupole couplings of various elements lay typically 10% from the measured ones, and within 25% four times in five, though small ones can be far off."}, "notes": ["The gradients are for atoms at rest. Vzz is the tensor's principal value of largest size. A coupling is the size of eQVzz/h, for the isotope's tabulated quadrupole moment Q (Stone, IAEA, INDC(NDS)-0833, 2021). A site's number counts its element's sites in the structure's order.", "Spin–orbit coupling is left out, which can move the gradients at and beside Tl. In our tests it moved some heavy elements' by next to nothing, and Bi's in Bi₂Se₃ by over half.", "We haven't compared a gradient at Tl1 and Tl2 with measurement, so the known error doesn't cover it.", "The remaining notes are on the crystal's structure and ground state.", "The ground state's two gaps alone don't show whether spin–orbit coupling has inverted the bands.", "Without spin–orbit coupling, a narrow gap in r²SCAN+rVV10 of a compound of Sb, Te, Hg or Tl can be too wide as well as too narrow.", "With spin–orbit coupling a gap in r²SCAN+rVV10 is usually too narrow, unless the bands are inverted, so it needn't be nearer the real one than the gap without."], "structure": {"cell": {"a": 8.399, "c": 12.998}, "sites": [["Tl", "4c", 0, 0, 0], ["Tl", "16l", 0.1469, 0.6469, 0.1412], ["S", "8h", 0.3403, 0.8403, 0], ["Br", "4a", 0, 0, 0.25]], "relaxed_in": "r²SCAN+rVV10", "starting_structure": "a calculated one, made by putting other elements into a structure from the Materials Project or the Crystallography Open Database and relaxing it with the learned potential PET-OMat"}, "values": {"sites": {"Tl1": {"Vzz_1e21_V_per_m2": 12.7, "asymmetry": 0.0}, "Tl2": {"Vzz_1e21_V_per_m2": -13.9, "asymmetry": 0.64}, "S": {"Vzz_1e21_V_per_m2": 1.8, "asymmetry": 0.16, "isotope": "33S", "quadrupole_coupling_size_MHz": 3.03, "highest_NQR_line_MHz": 1.52}, "Br": {"Vzz_1e21_V_per_m2": 4.65, "asymmetry": 0.0, "Vzz_axis": "along c (towards a neighbouring Tl)", "isotope": "79Br", "quadrupole_coupling_size_MHz": 34.7, "highest_NQR_line_MHz": 17.4}}}, "ground_state": {"method": "r²SCAN+rVV10", "program": "dft", "energy_above_hull_meV_per_atom": 13, "magnetic_order": "none"}, "notes_on_the_results": {"notes": ["By Löwdin's projections, Br's p orbital along the axis of Vzz holds 1.73 electrons, and the two across it 1.79 each on average. These counts move charge from anions to cations, so they compare only between sites with like neighbours, and to about 0.03 electron. In our tests an imbalance of under 0.2 electron followed the gradient poorly."]}, "run_times": {"this_property": ["r²SCAN+rVV10 single point with electric field gradients (16 atoms, 5×5×5 k-mesh): 57 s on 4 vCPUs (Intel Xeon).", "r²SCAN+rVV10 single point (16 atoms, 5×5×5 k-mesh): 17 s on 4 vCPUs (AMD EPYC).", "Together these used 4.9 vCPU-minutes."]}}